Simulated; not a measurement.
{"title": "Cu dissolved in Mo₃Al", "series": ["Cu in intermetallic compounds, on a host atom's site", "Guests in Mo₃Al, on the Al site", "Guests in Mo₃Al, on the Mo site"], "method": "Plane-wave PAW DFT in our DFT code, in a neutral periodic cell of the ideal crystal, of fixed size, at 0 K, with no zero-point energy or spin–orbit coupling. The learned potential PET-MAD-S 1.6 proposed starting structures, and gives none of the values. r²SCAN relaxed them with quicker settings: a 2×2×2 k-mesh, a smearing of 0.2 eV, coarser grids, larger cores for a host's late metals, and plane waves that fade out around 390 eV. r²SCAN's energies are single points at those structures, on a 5×5×5 mesh (interpolated from a coarser one) with that cutoff at 450 eV and a search for lower electronic and magnetic states, and are extrapolated from a smearing of 0.1 eV to none. PBEsol, RPBE and optB86b-vdW gave single points on the coarse mesh, with spin only where r²SCAN has moments and with those structures stretched to each one's own lattice, and take r²SCAN's correction for the mesh.", "definitions": "A solution energy is that of putting one guest atom in the crystal, and is positive where that costs energy. The guest comes from face-centred cubic Cu. A removed host atom goes to a reservoir at either of two limits. Each is where the host meets that pure element (body-centred cubic Mo; face-centred cubic Al) or, if that comes first, where the other element's vacancies cost nothing. Each method has its own limits, which are named as in r²SCAN. These are outer bounds, which ignore antisites, the host's other compounds and any that the guest would form. A relaxation volume is by how much the defect would swell a free crystal, from the cell's pressure. The strain energy is roughly what that swelling would take off the solution energy, and hasn't been taken off. A route's highest saddle includes the making of any vacancy, and so is its activation energy in equilibrium, along its easiest direction. Routes and sites that aren't listed aren't compared, and may be lower.", "known_errors": "These solution energies haven't been checked against measurements. In compounds, activation energies were on average 51% off the measured ones, and 9 of 10 were too high. That misses our mark for the values. In tests, a final mesh 1.6 times as dense moved 9 solution energies by 0.03 eV on average (0.9% of their size, and 0.06 eV at most). Cells of twice the size moved 15 solution energies by 0.05 eV on average (1.4% of their size, and 0.19 eV at most). VASP in our DFT code's place moved 9 solution energies by 0.01 eV on average (0.3% of their size, and 0.03 eV at most).", "doubts": ["Some of these results are doubtful; see the notes after them."], "host": {"name": "Mo₃Al", "structure": "Cr₃Si type (A15)", "space_group": "Pm-3n (223)", "r²SCAN lattice constants, Å": [4.947, 4.947, 4.947], "r²SCAN bulk modulus, GPa": 235, "supercell": "128 sites, at least 13.99 Å from their images", "formation energy, eV per atom": {"r²SCAN": -0.26, "PBEsol": -0.24, "RPBE": -0.23, "optB86b-vdW": -0.23}, "r²SCAN mean Bader charges, e": {"Mo": -0.39, "Al": 1.18}, "r²SCAN chemical potentials, in eV from the pure elements'": {"Mo-rich": {"Mo": 0.0, "Al": -1.03}, "Al-rich": {"Mo": -0.34, "Al": 0.0}}}, "sites": {"on the Mo site": {"solution energy, eV": {"against pure Mo": {"r²SCAN": 1.81, "PBEsol": 1.78, "RPBE": 1.66, "optB86b-vdW": 1.73}, "Mo-rich": {"r²SCAN": 1.81, "PBEsol": 1.78, "RPBE": 1.66, "optB86b-vdW": 1.73}, "Al-rich": {"r²SCAN": 1.47, "PBEsol": 1.46, "RPBE": 1.35, "optB86b-vdW": 1.43}}, "agreement": "r²SCAN, PBEsol, RPBE and optB86b-vdW put its value against pure Mo from 1.66 to 1.81 eV, a spread of 8% of r²SCAN's value.", "in r²SCAN": {"guest's nearest atoms' distances, Å": {"Mo": [2.53, 2.53, 3.04, 3.04, 3.04, 3.04, 3.05, 3.05, 3.05, 3.05], "Al": [2.71, 2.71, 2.72, 2.72]}, "guest's Bader charge, e": -0.48, "guest's Bader volume, Å³": 14.1, "guest's moment, μB": 0.0, "relaxation volume, Å³": -1.3, "those distances in the perfect crystal, Å": {"Mo": [2.47, 2.47, 3.03, 3.03, 3.03, 3.03, 3.03, 3.03, 3.03, 3.03], "Al": [2.77, 2.77, 2.77, 2.77]}, "guest's distance from the site, Å": 0.01, "largest move of a host atom, Å": 0.06, "strain energy of the fixed cell, eV": 0.0, "atoms around the guest (x y z from it, Å)": "Mo -2.53 -0.01 0.01; Mo 2.53 -0.01 0.01; Al 1.21 2.42 0.00; Al -1.21 0.00 -2.42; Al -1.21 0.00 2.43; Al 1.21 -2.43 0.00; Mo -1.26 2.48 -1.23; Mo 1.26 1.23 -2.48; Mo -1.26 2.47 1.24; Mo 1.26 -1.24 -2.47; Mo 1.26 1.23 2.48; Mo -1.26 -2.48 -1.23; Mo 1.26 -1.24 2.48; Mo -1.26 -2.48 1.24"}}, "on the Al site": {"solution energy, eV": {"against pure Al": {"r²SCAN": 1.47, "PBEsol": 1.34, "RPBE": 1.36, "optB86b-vdW": 1.33}, "Mo-rich": {"r²SCAN": 0.45, "PBEsol": 0.38, "RPBE": 0.43, "optB86b-vdW": 0.42}, "Al-rich": {"r²SCAN": 1.47, "PBEsol": 1.34, "RPBE": 1.36, "optB86b-vdW": 1.33}}, "agreement": "r²SCAN, PBEsol, RPBE and optB86b-vdW put its value against pure Al from 1.33 to 1.47 eV, a spread of 10% of r²SCAN's value.", "in r²SCAN": {"guest's nearest atoms' distances, Å": {"Mo": [2.74, 2.74, 2.74, 2.74, 2.74, 2.74, 2.75, 2.75, 2.75, 2.75, 2.75, 2.75]}, "guest's Bader charge, e": -0.49, "guest's Bader volume, Å³": 12.6, "guest's moment, μB": 0.0, "relaxation volume, Å³": -2.2, "those distances in the perfect crystal, Å": {"Mo": [2.77, 2.77, 2.77, 2.77, 2.77, 2.77, 2.77, 2.77, 2.77, 2.77, 2.77, 2.77]}, "guest's distance from the site, Å": 0.0, "largest move of a host atom, Å": 0.03, "strain energy of the fixed cell, eV": 0.0, "atoms around the guest (x y z from it, Å)": "Mo 2.45 1.24 0.00; Mo 1.24 0.00 2.45; Mo 0.00 2.45 1.24; Mo 1.24 0.00 -2.45; Mo 2.45 -1.24 0.00; Mo 0.00 2.45 -1.24; Mo -1.24 0.00 2.45; Mo 0.00 -2.45 1.24; Mo 0.00 -2.45 -1.24; Mo -1.24 0.00 -2.45; Mo -2.45 -1.24 0.00; Mo -2.45 1.24 0.00"}}}, "compared": {"Mo-rich": {"lowest of these sites": {"r²SCAN": "Al site", "PBEsol": "Al site", "RPBE": "Al site", "optB86b-vdW": "Al site"}, "each route's highest saddle over the guest on its lowest site, eV": {"by Mo vacancies": {"r²SCAN": 7.17, "PBEsol": 7.16, "RPBE": 6.53, "optB86b-vdW": 6.82}}}, "Al-rich": {"lowest of these sites": {"r²SCAN": "Al site", "PBEsol": "Al site", "RPBE": "Mo site", "optB86b-vdW": "Al site"}, "each route's highest saddle over the guest on its lowest site, eV": {"by Mo vacancies": {"r²SCAN": 5.46, "PBEsol": 5.57, "RPBE": 5.0, "optB86b-vdW": 5.31}}}}, "notes_on_the_results": {"doubts": ["The route by Mo vacancies has doubts, which its own record lists."]}, "run_times": ["r²SCAN relaxation of the perfect supercell, in our DFT code (128 atoms): 73 s on 16 vCPUs (AMD EPYC).", "r²SCAN single points at the full cutoff, on the fine mesh with a search for lower electronic states, and on the coarse mesh, in our DFT code, 3 runs (128 atoms): 38 to 47 s each on one H100.", "single points in PBEsol, RPBE, optB86b-vdW, in our DFT code, 3 runs (128 atoms): 12 to 21 s each on one H100.", "relaxations of a reference crystal or molecule in each functional, in our DFT code, 8 runs (1 to 8 atoms): 5 to 21 s each on 8 vCPUs (AMD EPYC).", "a search for single sites' forms with the learned potential PET-MAD-S 1.6, which only proposes structures, 2 runs (128 atoms): 144 to 181 s each on 4 vCPUs (AMD EPYC).", "r²SCAN relaxations of one site, in our DFT code, 2 runs (128 atoms): 79 to 100 s each on 8 vCPUs (AMD EPYC)."]}